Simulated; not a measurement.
{"title": "On CoCl₂(10-14), one Co atom takes 2 HCOO in exchange for the surface's halide", "sort": "ligand exchange", "process": "A model of a step in thermal atomic layer etching. Materials and reagents are varied systematically, so this pair needn't be a known or workable etch.", "surface": "CoCl₂(10-14). The reacting atom is one of the top Co atoms, chosen for its low coordination. It starts with 5 Cl as neighbours, of which no Cl is terminal.", "notation": "Each energy is that of its equation's right side less the left, so it's negative where energy is released. What isn't in square brackets is a gas.", "series": [{"series": "On chlorides, heavier halides and chlorinated surfaces, a metal atom takes 2 HCOO in exchange for the surface's halide", "what_changes": "the surface", "here": "CoCl₂(10-14)"}, {"series": "On the (10-14) face of a dichloride of the CdCl₂ type, a metal atom takes 2 HCOO in exchange for the surface's halide", "what_changes": "the compound", "here": "CoCl₂"}, {"series": "On CoCl₂(10-14), one Co atom takes 2 of an anionic ligand in exchange for the surface's halide", "what_changes": "the ligand", "here": "HCOO"}, {"series": "On CoCl₂(10-14), one Co atom takes one HCOO after another", "what_changes": "their number", "here": 2}, {"series": "On chlorides, heavier halides and chlorinated surfaces, a metal atom takes as many HCOO as its valence", "what_changes": "the surface", "here": "CoCl₂(10-14)"}], "method": {"slab": "The slab was cut from the crystal, at r²SCAN+rVV10's lattice, as a stoichiometric and nonpolar one whose ending the learned potential PET-MAD chose. Both its sides were relaxed in r²SCAN+rVV10 before its lowest atoms were held. Its ions start in high spin, all parallel. The searches for lower electronic states keep that order, and no Hubbard U is used. For this record DFT relaxed all but the 18 held atoms of the slab's 72 (Co₂₄Cl₄₈), in a periodic cell of 12.70 by 12.70 Å at 67° (1.49 nm²) that is 27.5 Å high.", "dft": "Plane-wave PAW DFT in our DFT code, with a cutoff of 570 eV (around which the plane waves fade out), the Γ point alone, Gaussian smearing of 0.02 eV and a dipole correction. Each gas is one molecule in a box, at the same cutoff. Structures were converged on r²SCAN+rVV10's own forces, to 0.03 eV/Å unless a doubt says otherwise, by our optimiser, in which a learned potential only chooses the next point. Each energy is then a single point with a search for lower electronic states, magnetic ones included. The values in HSE06-D3(BJ), rev-vdW-DF2, RPBE and ωB97M-V are such single points on r²SCAN+rVV10's structures, and not those methods' own minima or saddles. RPBE has no dispersion term, so can put a state that dispersion binds, as it does a large adsorbed molecule, far too high.", "search": "Each changed surface was searched with the potential PET-MAD-S 1.6, learned from r²SCAN without spin, with D3(BJ) added, in 144 to 480 relaxations from random starts, short hot dynamics, ligands placed anew and hops of anions. That potential was shown Mg in place of Co, and Zn for the reacting atom. The lowest forms were then annealed and ranked again by a second learned potential, for further starts. Only forms in which every ligand is whole and bonded to the reacting atom, and no other metal atom has moved by over 1.6 Å, were counted. Those counts include a deeper search, from new starts and with more moves of anions, for the surface with 2 HCOO on its Co atom and 2 Cl fewer and the surface without its Co atom and 2 Cl. The vacancy was also searched without the limit on moves, which gained 0.1 eV at most. Molecules' shapes and spins were searched with the learned potential OrbMol-v2. DFT relaxed the lowest one or few of each, and its own lowest is given. A lower form may exist.", "crystal": "The bulk crystal is CoCl₂ in the space group R-3m, relaxed in r²SCAN+rVV10, with a 7×7×7 mesh of k-points. It starts as a ferromagnet, and its largest moment in μB ends at 2.7 in HSE06-D3(BJ), 2.5 in RPBE, 2.5 in rev-vdW-DF2, 2.6 in r²SCAN+rVV10 and 2.7 in ωB97M-V."}, "known_errors": ["This sort missed our check against the temperatures at which chlorosilanes and TiCl₄ begin to etch fluoride powders, which tests only an order. Over 17 cases, the energy of an atom's whole removal from one flat face in r²SCAN+rVV10 put 28 of 38 like pairs (74%) in the measured order, where the mark was 75% and chance gives 50%. Those cases rest on seven slabs, and no other ligand or sort of surface was tested.", "A search with twice the effort and another seed led DFT to a form of one of the changed surfaces over 0.1 eV lower in 11 of 46 repeated cases (by up to 1.33 eV). Those repeats were made without any deeper search. On halides, slabs with 1.5 to 2.1 times the atoms changed 12 cases' energies by 0.076 eV on average (2.1% of their mean size), and by at most 0.22. VASP, on the same structures and where it found the same total moments, changed 26 cases' energies by 0.035 eV on average (1.3% of their mean size), and by at most 0.18. A finer k-mesh changed 24 cases' energies by 0.007 eV on average (0.2% of their mean size), and by at most 0.08.", "With two or more ligands on the atom, one search alone can miss a far lower form. ", "Molecules and crystals passed our check of the changes between like cases, against measured or tabulated enthalpies, which include the vibrations that these energies lack. r²SCAN+rVV10's mean errors, with their shares of the enthalpies' mean size, were 0.17 eV (5%) for 19 sublimations of halides, 0.10 eV (9%) for 13 gaseous dimers and adducts, 0.31 eV (33%) for 9 gas reactions that each exchange two to four F for Cl (half of it from InF₃ alone) and 0.33 eV (35%) for 4 reactions that form gaseous acetylacetonates. In the first two groups its values mostly lie above the enthalpies. On r²SCAN+rVV10's structures the four shares were 4, 8, 50 and 52% in HSE06-D3(BJ); 11, 10, 39 and 46% in rev-vdW-DF2; 43, 42, 41 and 53% in RPBE; 4, 5, 35 and 24% in ωB97M-V.", "Energies are electronic ones, extrapolated to no smearing, with no zero-point, thermal or entropy terms and no spin–orbit coupling. They hold for this slab and coverage, and the slab's size wasn't varied for this case.", "These are differences between minima. No barrier was calculated, nor any decomposition of the ligands, and each gas is the one written molecule, though some would condense or form larger ones."], "values": [{"quantity": "energy to take up the last ligand from its acid", "definition": "[the surface with 1 HCOO on its Co atom and 1 Cl fewer] + HCOOH → [the surface with 2 HCOO on its Co atom and 2 Cl fewer] + HCl", "eV": {"r²SCAN+rVV10": 0.32, "HSE06-D3(BJ)": 0.44, "rev-vdW-DF2": 0.45, "RPBE": 0.62, "ωB97M-V": 0.28}, "agreement": "The 4 methods with dispersion agree on the sign, and span 0.17 eV, or 53% of r²SCAN+rVV10's value. RPBE, without dispersion, has the same sign as r²SCAN+rVV10."}, {"quantity": "energy for the atom to leave with its ligands", "definition": "[the surface with 2 HCOO on its Co atom and 2 Cl fewer] → [the surface without its Co atom and 2 Cl] + Co(HCOO)₂", "eV": {"r²SCAN+rVV10": 2.75, "HSE06-D3(BJ)": 2.69, "rev-vdW-DF2": 2.0, "RPBE": 0.43, "ωB97M-V": 2.93}, "agreement": "The 4 methods with dispersion agree on the sign, and span 0.93 eV, or 34% of r²SCAN+rVV10's value. RPBE, without dispersion, has the same sign as r²SCAN+rVV10."}, {"quantity": "energy for the atom to leave as its plain halide", "definition": "[the starting surface] → [the surface without its Co atom and 2 Cl] + CoCl₂", "eV": {"r²SCAN+rVV10": 2.85, "HSE06-D3(BJ)": 3.03, "rev-vdW-DF2": 2.12, "RPBE": 0.88, "ωB97M-V": 3.11}, "agreement": "The 4 methods with dispersion agree on the sign, and span 0.99 eV, or 35% of r²SCAN+rVV10's value. RPBE, without dispersion, has the same sign as r²SCAN+rVV10."}, {"quantity": "energy of the whole removal from this site", "definition": "[the starting surface] + 2 HCOOH → [the surface without its Co atom and 2 Cl] + Co(HCOO)₂ + 2 HCl", "eV": {"r²SCAN+rVV10": 3.21, "HSE06-D3(BJ)": 3.44, "rev-vdW-DF2": 2.67, "RPBE": 1.6, "ωB97M-V": 3.4}, "agreement": "The 4 methods with dispersion agree on the sign, and span 0.77 eV, or 24% of r²SCAN+rVV10's value. RPBE, without dispersion, has the same sign as r²SCAN+rVV10."}, {"quantity": "energy of the whole removal from the bulk crystal", "definition": "[one Co atom's share of the bulk crystal] + 2 HCOOH → Co(HCOO)₂ + 2 HCl", "eV": {"r²SCAN+rVV10": 2.67, "HSE06-D3(BJ)": 2.76, "rev-vdW-DF2": 2.44, "RPBE": 1.49, "ωB97M-V": 2.67}, "agreement": "The 4 methods with dispersion agree on the sign, and span 0.32 eV, or 12% of r²SCAN+rVV10's value. RPBE, without dispersion, has the same sign as r²SCAN+rVV10."}], "notes": ["With 2 HCOO, a form with a ligand on a neighbouring atom may lie lower.", "HSE06-D3(BJ)'s values are less sure, since the program warned of the starting surface, the surface with 1 HCOO on its Co atom and 1 Cl fewer, the surface with 2 HCOO on its Co atom and 2 Cl fewer and the surface without its Co atom and 2 Cl (dispersion reference change).", "D3's coefficients for Co switch near these structures, by a step of about 0.05 eV for each such atom, so HSE06-D3(BJ)'s values, and any that build on them, are less sure.", "RPBE's values are less sure, since the program warned of Co(HCOO)₂ (changed orbitals)."], "states": {"about": "All of these are r²SCAN+rVV10's, unless a key names another method. An atom's number is its place in the cell, and a bonded neighbour is any atom within about 1.3 times the sum of the covalent radii. Atoms' moments are Hirshfeld's. A slab's gap and edges are those of the whole thin slab at its k-points, surface states and underside included, so they aren't the material's own. Where a molecule has no bound empty level, its LUMO is a state of its box. The dipole is the whole cell's, and is positive where its positive end is on top. Numbers differ from state to state. Positions are those of the reacting atom, its ligands and their bonded neighbours, or of the atoms around a vacancy, with the vacuum along +z.", "each": [{"state": "the starting surface", "formula": "Co₂₄Cl₄₈", "bonded_neighbours_Å": {"Co15": "Cl63 2.32, Cl62 2.32, Cl44 2.35, Cl60 2.49, Cl45 2.49"}, "bonds_that_tie_it_to_the_surface_Å": {"Co15": [2.32, 2.32, 2.35, 2.49, 2.49]}, "bader_charges_e": {"Co15": 1.21}, "moments_muB": {"cell": 72.0, "Co15": 2.64, "sizes on the other Co": "2.62 to 2.64"}, "gap_eV": {"r²SCAN+rVV10": 1.56, "HSE06-D3(BJ)": 3.9}, "band_edges_from_the_vacuum_eV": {"r²SCAN+rVV10": {"highest_filled": -6.66, "lowest_empty": -5.1}, "HSE06-D3(BJ)": {"highest_filled": -7.62, "lowest_empty": -3.72}}, "dipole_e_Å": 0.01, "positions_Å": "Co15 14.56 9.95 13.64; Cl44 14.70 9.74 11.30; Cl45 14.06 7.51 13.74; Cl60 17.00 9.46 13.74; Cl62 15.25 12.11 14.14; Cl63 12.31 10.15 14.15"}, {"state": "the surface with 1 HCOO on its Co atom and 1 Cl fewer", "formula": "Co₂₄CHO₂Cl₄₇", "other_starts_relaxed_by_dft_lie_higher_by_eV": [0.19, 0.19, 0.39], "bonded_neighbours_Å": {"Co15": "O74 1.98, Cl61 2.28, Cl62 2.33, Cl44 2.35"}, "bonds_that_tie_it_to_the_surface_Å": {"Co15": [2.28, 2.33, 2.35]}, "ligands'_bonds_to_metal_atoms_Å": ["HCOO: O72–Co7 2.08, O72–Co17 2.22, O74–Co15 1.98"], "rise_from_its_starting_place_Å": 0.19, "bader_charges_e": {"Co15": 1.26, "O72": -1.29, "O74": -1.21, "sum over the ligands": -0.71}, "moments_muB": {"cell": 72.0, "Co15": 2.64, "sizes on the other Co": "2.62 to 2.64"}, "gap_eV": {"r²SCAN+rVV10": 1.45, "HSE06-D3(BJ)": 3.88}, "dipole_e_Å": 0.05}, {"state": "the surface with 2 HCOO on its Co atom and 2 Cl fewer", "formula": "Co₂₄C₂H₂O₄Cl₄₆", "other_starts_relaxed_by_dft_lie_higher_by_eV": [0.0, 0.05, 0.13], "bonded_neighbours_Å": {"Co15": "O75 1.99, O73 2.05, Cl61 2.28, Cl44 2.33, Cl45 2.61"}, "bonds_that_tie_it_to_the_surface_Å": {"Co15": [2.28, 2.33, 2.61]}, "ligands'_bonds_to_metal_atoms_Å": ["HCOO: O71–Co10 2.08, O73–Co15 2.05", "HCOO: O75–Co15 1.99, O77–Co10 2.19, O77–Co24 2.09"], "rise_from_its_starting_place_Å": 0.22, "bader_charges_e": {"Co15": 1.3, "O71": -1.21, "O73": -1.25, "O75": -1.22, "O77": -1.29, "sum over the ligands": -1.39}, "moments_muB": {"cell": 72.0, "Co15": 2.64, "sizes on the other Co": "2.62 to 2.65"}, "gap_eV": {"r²SCAN+rVV10": 1.49, "HSE06-D3(BJ)": 3.9}, "band_edges_from_the_vacuum_eV": {"r²SCAN+rVV10": {"highest_filled": -6.4, "lowest_empty": -4.91}, "HSE06-D3(BJ)": {"highest_filled": -7.45, "lowest_empty": -3.55}}, "dipole_e_Å": 0.16, "positions_Å": "Co10 17.62 11.80 13.69; Co15 14.49 9.83 13.85; Co24 17.16 9.32 11.42; Cl44 14.74 9.71 11.54; Cl45 13.86 7.30 13.73; Cl61 12.26 10.07 14.27; O71 17.03 11.88 15.68; C72 15.82 11.77 15.41; O73 15.44 11.61 14.19; H74 15.06 11.81 16.20; O75 15.90 8.95 14.94; C76 17.08 9.03 14.54; O77 17.43 9.64 13.47; H78 17.87 8.59 15.16"}, {"state": "HCOOH", "formula": "CH₂O₂", "bonded_neighbours_Å": {"H1": "O2 0.97"}, "bader_charges_e": {"H1": 0.59, "O4": -1.21}}, {"state": "HCl", "formula": "HCl", "bonded_neighbours_Å": {"H1": "Cl2 1.28"}, "bader_charges_e": {"H1": 0.29, "Cl2": -0.29}}, {"state": "the surface without its Co atom and 2 Cl", "formula": "Co₂₃Cl₄₆", "other_starts_relaxed_by_dft_lie_higher_by_eV": [0.93], "bonded_neighbours_Å": {"Cl43": "Co7 2.34, Co23 2.34", "Cl59": "Co10 2.22, Co23 2.44", "Cl60": "Co16 2.22, Co7 2.44", "Co23": "Cl43 2.34, Cl53 2.43, Cl59 2.44, Cl56 2.50, Cl50 2.50, Cl48 2.52", "Co7": "Cl43 2.34, Cl53 2.43, Cl60 2.44, Cl45 2.50, Cl32 2.51, Cl30 2.52", "Co10": "Cl59 2.22, Cl58 2.27, Cl57 2.29, Cl56 2.29", "Co16": "Cl60 2.22, Cl61 2.27, Cl47 2.29, Cl45 2.29"}, "moments_muB": {"cell": 69.0, "sizes on the other Co": "2.60 to 2.64"}, "gap_eV": {"r²SCAN+rVV10": 1.39, "HSE06-D3(BJ)": 3.7}, "dipole_e_Å": 0.09, "positions_Å": "Co7 14.15 7.48 11.44; Co10 18.08 11.65 13.58; Co16 11.62 7.37 13.58; Co23 16.99 9.37 11.44; Cl43 14.69 9.75 11.33; Cl59 17.01 9.72 13.85; Cl60 13.81 7.60 13.85"}, {"state": "Co(HCOO)₂", "formula": "CoC₂H₂O₄", "other_starts_relaxed_by_dft_lie_higher_by_eV": [0.07], "bonded_neighbours_Å": {"Co1": "O4 2.01, O8 2.01, O6 2.01, O2 2.01, C7 2.32, C3 2.32"}, "bader_charges_e": {"Co1": 1.31, "O2": -1.21, "O4": -1.21, "O6": -1.21, "O8": -1.21}, "moments_muB": {"molecule": 3.0, "Co1": 2.65}, "homo_lumo_gap_eV": {"r²SCAN+rVV10": 2.32, "HSE06-D3(BJ)": 5.23}, "positions_Å": "Co1 7.93 9.49 8.00; O2 7.74 11.49 7.91; C3 9.00 11.55 7.99; O4 9.68 10.48 8.08; H5 9.51 12.52 7.98; O6 7.22 7.96 6.91; C7 6.84 7.44 8.00; O8 7.06 8.04 9.09; H9 6.32 6.47 8.00"}, {"state": "CoCl₂", "formula": "CoCl₂", "bonded_neighbours_Å": {"Co1": "Cl2 2.06, Cl3 2.06"}, "bader_charges_e": {"Co1": 1.06, "Cl3": -0.53}, "moments_muB": {"molecule": 3.0, "Co1": 2.58, "Cl2": 0.21, "Cl3": 0.21}}]}, "run_times": ["r²SCAN+rVV10 relaxation in our DFT code, with the learned potential PET-MAD choosing the steps, 13 runs (69 to 78 atoms): 333 to 2,325 s each on 16 vCPUs (AMD EPYC, Intel Xeon).", "r²SCAN+rVV10 single point in our DFT code, with a search for lower electronic states, 13 runs (69 to 78 atoms): 234 to 1,563 s each on 16 vCPUs (AMD EPYC, Intel Xeon).", "search for low forms with the learned potential PET-MAD and D3(BJ), 7 runs (69 to 78 atoms): 786 to 1,746 s each on 16 vCPUs (AMD EPYC).", "search for low forms with the learned potential PET-MAD and D3(BJ) (72 atoms): 906 s on 32 vCPUs (Intel Xeon).", "rev-vdW-DF2 single point in our DFT code, with a search for lower electronic states, 5 runs (69 to 78 atoms): 100 to 388 s each on 16 vCPUs (AMD EPYC).", "RPBE single point in our DFT code, with a search for lower electronic states, 5 runs (69 to 78 atoms): 73 to 338 s each on 16 vCPUs (AMD EPYC, Intel Xeon).", "HSE06-D3(BJ) single point in our DFT code, with a search for lower electronic states, 3 runs (69 to 78 atoms): 38 to 58 s each on one H100.", "ωB97M-V single point in our DFT code, with a search for lower electronic states, 4 runs (69 to 75 atoms): 124 to 126 s each on one H200.", "anneals by molecular dynamics, and relaxations with a learned potential, and not DFT, 4 runs (69 to 78 atoms): 26 to 124 s each on one shared H100.", "HSE06-D3(BJ) single point in our DFT code, with a search for lower electronic states, 2 runs (69 to 75 atoms): 38 to 52 s each on one H200.", "ωB97M-V single point in our DFT code, with a search for lower electronic states (78 atoms): 141 s on one H100.", "search for a molecule's low forms with the learned potential OrbMol-v2, 4 runs (2 to 9 atoms): 9 to 26 s each on 8 vCPUs (AMD EPYC, Intel Xeon).", "r²SCAN+rVV10 relaxation of a molecule in our DFT code, with the learned potential OrbMol-v2 choosing the steps, 5 runs (2 to 9 atoms): 13 to 629 s each on 16 vCPUs (AMD EPYC, Intel Xeon).", "r²SCAN+rVV10 single point of a molecule in our DFT code, with a search for lower electronic states, 3 runs (2 to 5 atoms): 37 to 79 s each on 8 vCPUs (AMD EPYC).", "rev-vdW-DF2 single point of a molecule in our DFT code, with a search for lower electronic states, 3 runs (2 to 5 atoms): 21 to 40 s each on 8 vCPUs (AMD EPYC).", "RPBE single point of a molecule in our DFT code, with a search for lower electronic states, 3 runs (2 to 5 atoms): 9 to 25 s each on 8 vCPUs (AMD EPYC).", "HSE06-D3(BJ) single point of a molecule in our DFT code, with a search for lower electronic states, 2 runs (2 to 5 atoms): 17 to 28 s each on 8 vCPUs (AMD EPYC).", "ωB97M-V single point of a molecule in our DFT code, with a search for lower electronic states, 2 runs (2 to 5 atoms): 60 to 72 s each on 8 vCPUs (AMD EPYC).", "r²SCAN+rVV10 single point of a molecule in our DFT code, with a search for lower electronic states, 2 runs (9 atoms): 218 to 339 s each on 16 vCPUs (AMD EPYC, Intel Xeon).", "rev-vdW-DF2 single point of a molecule in our DFT code, with a search for lower electronic states (9 atoms): 73 s on 16 vCPUs (AMD EPYC).", "RPBE single point of a molecule in our DFT code, with a search for lower electronic states (9 atoms): 67 s on 16 vCPUs (Intel Xeon).", "HSE06-D3(BJ) single point of a molecule in our DFT code, with a search for lower electronic states, 2 runs (3 to 9 atoms): 12 to 17 s each on one H200.", "ωB97M-V single point of a molecule in our DFT code, with a search for lower electronic states, 2 runs (3 to 9 atoms): 27 to 34 s each on one H200.", "r²SCAN+rVV10 single point of the bulk crystal in our DFT code, with a search for lower electronic states (3 atoms): 8 s on 16 vCPUs (AMD EPYC).", "rev-vdW-DF2 single point of the bulk crystal in our DFT code, with a search for lower electronic states (3 atoms): 6 s on 16 vCPUs (AMD EPYC).", "RPBE single point of the bulk crystal in our DFT code, with a search for lower electronic states (3 atoms): 6 s on 16 vCPUs (AMD EPYC).", "HSE06-D3(BJ) single point of the bulk crystal in our DFT code, with a search for lower electronic states (3 atoms): 100 s on 16 vCPUs (AMD EPYC).", "ωB97M-V single point of the bulk crystal in our DFT code, with a search for lower electronic states (3 atoms): 30 s on one H200."]}